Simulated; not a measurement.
{"property": "how strain changes a hop's barrier", "host": "fcc Rh", "formula": "Rh", "defect": "Al on a site of Rh paired with a vacancy of Rh", "symbol": "Al_Rh–v_Rh", "method": "Plane-wave PAW DFT, in a supercell of 108 sites with 4×4×4 k-points, Methfessel–Paxton smearing of 0.2 eV and the defect's own symmetry, at 0 K and without vibrations, dispersion or spin–orbit coupling. The starts are the lowest form and the highest saddle of the lowest path for long-range travel that a search with elastic bands had found in r²SCAN, without strain and with an older build. That path keeps the vacancy within 3.9 Å of the guest. PBEsol relaxed the atoms to 0.005 eV/Å without strain, and to 0.01 at each strain of the series. The saddle, to twice those forces, came from a minimum-mode search on 2×2×2 k-points that tested its curvature and order once but not its ends, and was mostly followed by relaxations across that mode and our own Newton steps along it. r²SCAN and RPBE each moved the atoms again, without strain. Each method has its own lattice and elastic constants, and its cutoff's middle is 390 eV in PBEsol, 450 eV in r²SCAN and 390 eV in RPBE. Each relaxed cell was searched for lower electronic states of that symmetry. A strained one starts from the unstrained structure and magnetic order, so another form may come lower under strain. Dipoles come from the stress less the perfect supercell's, averaged over the defect's own symmetry.", "known_error": "This kind missed its check against measurements. The main methods missed five measured migration volumes, all small and four of them in metals, by 93% of their mean size on average, and one in its sign. PBEsol came within 15% on average of ten activation volumes of diffusion in Cu, Ag, Au and Al, but those are mostly the vacancy's formation. Five interstitials' anisotropies at rest in bcc metals came within 4% on average, though four were measured only as one range. No compound or saddle's anisotropy was checked. The k-mesh suits the barrier and the migration volume, in which its error mostly cancels, but is coarse for each state's own relaxation volume and dipole. ", "definitions": "Strain and stress are positive in tension. The conventional cell's a lies along x and its b in the plane of x and y, and tensors are listed as xx, yy, zz, yz, xz and xy. The elastic dipole is minus the formation energy's slope in the strain, with the atoms' chemical potentials fixed. The relaxation volume is that energy's slope in the pressure, where 1 Å³ is 6.24 meV/GPa. It's the crystal's change of volume at a fixed number of sites. An atom's listed neighbours are only its nearest, and may leave out bonds that are over about a tenth longer. So these volumes and the series leave out the new site that a vacancy's atom may take elsewhere, which its formation volume and enthalpy would include. The barrier is the saddle's energy over the lowest form's, which needn't lie beside it, and leaves out the defect's formation. The migration dipole is the saddle's less the mean over the lowest form's orientations, and a positive migration volume means that pressure raises the barrier. Under biaxial strain the crystal is a film on the named plane with a free face, and under uniaxial stress a bar along the named direction with free sides, both by linear elasticity. Slopes are for the printed orientation under each equivalent plane or direction. The series takes at each sign the one that lowers the energy most, as if the defect could turn, and does so for the form and the saddle separately, so it gives the easiest copy of this hop, which needn't be enough for long-range travel. The barrier's slopes hold only while a strain splits the lowest form's orientations by less than kT.", "notes": ["Another form lay within 0.15 eV of the lowest, and could fall below it under strain."], "host_crystal": {"space_group": "Fm-3m", "a_b_c_Å": {"PBEsol": [3.78, 3.78, 3.78], "r²SCAN": [3.8, 3.8, 3.8], "RPBE": [3.853, 3.853, 3.853]}, "volume_per_atom_Å3": {"PBEsol": 13.5, "r²SCAN": 13.72, "RPBE": 14.3}, "bulk_modulus_GPa": {"PBEsol": 296, "r²SCAN": 282, "RPBE": 239}, "elastic_constants_in_PBEsol_GPa": {"C11": 473, "C12": 208, "C44": 214}}, "lowest_form": {"structure_in_PBEsol": {"point_group_within_0.04_Å": "mm2", "in_words": "One Al has 11 Rh at 2.62 to 2.74 Å, and lies on a site of Rh, which in the perfect crystal has 12 neighbours at a mean 2.67 Å. A site of Rh, which in the perfect crystal has 12 neighbours at a mean 2.67 Å, is empty, with 1 Al at 2.59 Å and 11 Rh at 2.63 to 2.65 Å from its middle.", "nearest_atoms_Å": ["Al -0.92 -0.92 0.00", "Rh 0.91 -0.95 1.88", "Rh -0.94 2.77 0.00", "Rh -0.95 0.91 1.88", "Rh 2.77 -0.94 0.00", "Rh 0.91 -0.95 -1.88", "Rh -0.95 0.91 -1.88", "Rh 0.92 2.78 1.86", "Rh 2.78 2.78 0.00", "Rh 2.78 0.92 1.86", "Rh 0.92 2.78 -1.86", "Rh 2.78 0.92 -1.86", "Rh -2.84 0.92 0.00", "Rh 0.92 -2.84 0.00", "Rh -2.86 -0.97 1.88", "Rh -0.97 -2.86 1.88", "Rh -2.86 -0.97 -1.88", "Rh -0.97 -2.86 -1.88", "Rh -2.85 -2.85 0.00"]}, "Bader_charges_and_volumes_in_PBEsol": "Al +1.93 e and 6.0 Å³", "elastic_dipole_eV": {"PBEsol": [-8.5, -8.5, -8.1, 0.0, 0.0, 0.1], "r²SCAN": [-8.7, -8.7, -8.4, 0.0, 0.0, 0.1], "RPBE": [-7.3, -7.3, -7.1, 0.0, 0.0, 0.2]}, "relaxation_volume_Å3": {"PBEsol": -4.5, "r²SCAN": -4.9, "RPBE": -4.9}}, "saddle": {"structure_in_PBEsol": {"point_group_within_0.04_Å": "m", "in_words": "One Al has 10 Rh at 2.39 to 2.72 Å, and lies 0.22 Å from a site of Rh, which in the perfect crystal has 12 neighbours at a mean 2.67 Å. One Rh lies between the sites, with 1 Al at 2.39 Å and 3 Rh at 2.43 to 2.54 Å. A site of Rh, which in the perfect crystal has 12 neighbours at a mean 2.67 Å, is empty, with 10 Rh at 2.58 to 2.79 Å and 1 Al at 2.86 Å from its middle. A second has the same distances.", "nearest_atoms_Å": ["Al -1.54 -0.74 -0.74", "Rh 0.45 0.20 0.20", "Rh -1.46 1.26 1.26", "Rh 2.56 -0.71 -0.71", "Rh -3.26 -2.59 -0.67", "Rh -3.26 -0.67 -2.59", "Rh 2.52 1.23 1.23", "Rh 0.55 -2.48 -0.63", "Rh 0.55 -0.63 -2.48", "Rh 0.55 3.04 1.18", "Rh 0.55 1.18 3.04", "Rh -1.34 -2.57 -2.57", "Rh -3.24 1.23 -0.68", "Rh -3.24 -0.68 1.23", "Rh -1.32 -2.52 1.22", "Rh -1.32 1.22 -2.52", "Rh 0.55 -2.53 3.08", "Rh 0.55 3.08 -2.53", "Rh -1.33 3.09 -0.68", "Rh -1.33 -0.68 3.09"]}, "Bader_charges_and_volumes_in_PBEsol": "Al +1.99 e and 5.2 Å³; Rh -0.30 e and 17.6 Å³", "elastic_dipole_eV": {"PBEsol": [2.5, -8.4, -8.4, 0.1, -1.2, -1.2], "r²SCAN": [1.8, -8.2, -8.2, 0.0, -1.1, -1.1], "RPBE": [2.5, -6.9, -6.9, 0.1, -1.0, -1.0]}, "relaxation_volume_Å3": {"PBEsol": -2.6, "r²SCAN": -2.7, "RPBE": -2.5}}, "hop": {"largest_moves_between_its_ends": "Rh by (0.0, 1.9, -1.9) Å", "barrier_eV": {"PBEsol": 1.78, "r²SCAN": 1.62, "RPBE": 1.5}, "migration_dipole_eV": {"PBEsol": [10.9, -0.1, -0.1, 0.1, -1.2, -1.2], "r²SCAN": [10.4, 0.4, 0.4, 0.0, -1.1, -1.1], "RPBE": [9.7, 0.3, 0.3, 0.1, -1.0, -1.0]}, "migration_volume_Å3": {"PBEsol": 1.9, "r²SCAN": 2.1, "RPBE": 2.3}, "slopes_of_the_barrier": {"meV_per_%_of_biaxial_strain": {"(1 1 1)": {"PBEsol": -75, "r²SCAN": -78, "RPBE": -70}, "(1 -1 -1)": {"PBEsol": -28, "r²SCAN": -31, "RPBE": -31}, "(1 1 -1), (1 -1 1)": {"PBEsol": -54, "r²SCAN": -54, "RPBE": -52}}, "meV_per_%_of_strain_under_uniaxial_stress": {"[1 0 0]": {"PBEsol": -109, "r²SCAN": -101, "RPBE": -95}, "[0 1 0], [0 0 1]": {"PBEsol": 34, "r²SCAN": 29, "RPBE": 27}}}, "classical_rates_with_an_assumed_prefactor_of_1e13_per_s": {"at_400_°C": {"log10_of_hops_per_s": {"PBEsol": -0.3, "r²SCAN": 0.8, "RPBE": 1.8}, "factor_at_1_GPa_of_pressure": {"PBEsol": 0.81, "r²SCAN": 0.8, "RPBE": 0.78}, "range_of_the_methods_in_decades": 2.0}}}, "agreement_of_the_methods": "Each of the defect's volumes and slopes has 3 methods. Of the 8 that aren't close to zero, they agree on every sign, and their range is a median 10% of the largest size.", "series_in_PBEsol": {"hydrostatic_pressure": {"volume_change_%": [-1.5, 0.0, 1.5], "pressure_GPa": [4.63, 0.0, -4.26], "lowest_form": {"mean_distance_from_Al_to_its_11_nearest_Rh_Å": [2.654, 2.669, 2.685], "mean_distance_from_an_empty_site_of_Rh_to_its_neighbours_Å": [2.618, 2.636, 2.653]}, "saddle": {"mean_distance_from_Al_to_its_8_nearest_Rh_Å": [2.555, 2.57, 2.585], "mean_distance_from_an_empty_site_of_Rh_to_its_neighbours_less_any_that_has_left_its_site_Å": [2.672, 2.688, 2.704]}, "barrier_eV": [1.831, 1.776, 1.723]}, "biaxial_strain_on_(1 1 1)_unless_another_is_named": {"strain_%": [-2.0, -1.0, 0.0, 1.0, 2.0], "stress_GPa": [-14.8, -6.96, 0.0, 6.14, 11.53], "volume_change_per_unit_strain": 1.47, "lowest_form": {"plane": ["(1 1 1)", "(1 1 1)", null, "(1 -1 -1)", "(1 -1 -1)"], "mean_distance_from_Al_to_its_11_nearest_Rh_Å": [2.636, 2.652, 2.669, 2.683, 2.698], "mean_distance_from_an_empty_site_of_Rh_to_its_neighbours_Å": [2.603, 2.619, 2.636, 2.653, 2.671]}, "saddle": {"plane": ["(1 -1 -1)", "(1 -1 -1)", null, "(1 1 1)", "(1 1 1)"], "mean_distance_from_Al_to_its_8_nearest_Rh_Å": [2.524, 2.547, 2.57, 2.585, 2.601], "mean_distance_from_an_empty_site_of_Rh_to_its_neighbours_less_any_that_has_left_its_site_Å": [2.659, 2.673, 2.688, 2.703, 2.718]}, "barrier_eV": [1.799, 1.796, 1.776, 1.699, 1.614]}, "uniaxial_stress_along_[1 0 0]_unless_another_is_named": {"strain_%": [-1.0, 0.0, 1.0], "stress_GPa": [-3.49, 0.0, 3.43], "volume_change_per_unit_strain": 0.39, "lowest_form": {"direction": ["[1 0 0]", null, "[0 0 1]"], "mean_distance_from_Al_to_its_11_nearest_Rh_Å": [2.667, 2.669, 2.677], "mean_distance_from_an_empty_site_of_Rh_to_its_neighbours_Å": [2.631, 2.636, 2.64]}, "saddle": {"direction": ["[0 1 0]", null, "[1 0 0]"], "mean_distance_from_Al_to_its_8_nearest_Rh_Å": [2.567, 2.57, 2.575], "mean_distance_from_an_empty_site_of_Rh_to_its_neighbours_less_any_that_has_left_its_site_Å": [2.683, 2.688, 2.692]}, "barrier_eV": [1.74, 1.776, 1.672]}}, "run_times": ["PBEsol relaxation and search for lower states of the perfect supercell, in the DFT code (108 atoms): 56 s on 32 vCPUs (AMD EPYC).", "PBEsol relaxation and search for lower states, in the DFT code (107 atoms): 358 s on 32 vCPUs (AMD EPYC).", "PBEsol relaxations and searches for lower states under strain of the perfect supercell, in the DFT code, 6 runs (108 atoms): 118 to 421 s each on 32 vCPUs (AMD EPYC).", "PBEsol relaxations and searches for lower states under strain, in the DFT code, 3 runs (107 atoms): 545 to 1,355 s each on 32 vCPUs (AMD EPYC).", "PBEsol saddle search, in the DFT code (107 atoms): 310 s on 32 vCPUs (AMD EPYC).", "PBEsol saddle search and search for lower states, in the DFT code (107 atoms): 486 s on 32 vCPUs (AMD EPYC).", "PBEsol saddle searches and searches for lower states under strain, in the DFT code, 3 runs (107 atoms): 957 to 1,718 s each on 32 vCPUs (AMD EPYC).", "r²SCAN relaxation and search for lower states of the perfect supercell, in the DFT code (108 atoms): 114 s on 32 vCPUs (AMD EPYC).", "r²SCAN relaxation and search for lower states, in the DFT code (107 atoms): 788 s on 32 vCPUs (AMD EPYC).", "r²SCAN saddle search and search for lower states, in the DFT code (107 atoms): 777 s on 32 vCPUs (AMD EPYC).", "RPBE relaxation and search for lower states of the perfect supercell, in the DFT code (108 atoms): 70 s on 32 vCPUs (AMD EPYC).", "RPBE relaxation and search for lower states, in the DFT code (107 atoms): 289 s on 32 vCPUs (AMD EPYC).", "RPBE saddle search and search for lower states, in the DFT code (107 atoms): 430 s on 32 vCPUs (AMD EPYC)."]}